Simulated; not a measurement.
{"formula": "NaLi6SbO6", "space_group": "R-3m", "property": "effective masses", "method": {"name": "r²SCAN without spin–orbit coupling or phonons, as the bare bands' conductivity masses, averaged over each edge's carriers at 300 K", "program": "The DFT code and BoltzTraP2 26.3.1", "known_error": "In our tests against HSE06 with spin–orbit coupling, r²SCAN's mean masses were 8% off for the electrons of 12 semiconductors and 13% off for the holes of nine, which were mostly too light."}, "notes": ["A carrier's mass is the harmonic mean over directions.", "The distance to the next band is the least at one k-point, among the states within 0.1 eV of the edge.", "The remaining notes are on the crystal's structure and ground state.", "The gap in r²SCAN is typically 20 to 30% too narrow, by our tests."], "values": {"electron_mass_mₑ": 0.5, "electron_masses_by_direction_mₑ": {"in the ab plane": 0.46, "along c": 0.58}, "electron_density_of_states_mass_mₑ": 0.49, "effective_density_of_conduction_states_at_300_K_per_cm3": 8.7e+18, "conduction_bottom_at": "Γ", "distance_to_the_next_conduction_band_eV": 3.15, "hole_mass_mₑ": 1.8, "hole_masses_by_direction_mₑ": {"in the ab plane": 1.4, "along c": 4.9}, "hole_density_of_states_mass_mₑ": 2.1, "effective_density_of_valence_states_at_300_K_per_cm3": 7.4e+19, "valence_top_at": "Γ", "distance_to_the_next_valence_band_eV": 0.37}, "structure": {"cell": {"a": 8.192, "c": 7.054}, "sites": [["Na", "3a", 0, 0, 0], ["Li", "18g", 0.3441, 0, 0.5], ["Sb", "3b", 0, 0, 0.5], ["O", "18h", 0.1179, 0.8821, 0.6574]], "relaxed_in": "r²SCAN", "starting_structure": "a calculated one, made by putting other elements into a structure from the Materials Project or the Crystallography Open Database and relaxing it with the learned potential PET-OMat"}, "ground_state": {"method": "r²SCAN", "program": "dft", "energy_above_hull_meV_per_atom": 0, "magnetic_order": "none"}, "run_times": {"this_property": ["r²SCAN single point with band energies, 3 runs (14 atoms, 80 k-points): from 7 s (bands at 16 k-points) to 10 s (bands at 71 k-points) on 4 vCPUs (Intel Xeon), summing to 26 s.", "r²SCAN single point with band energies, 3 runs (14 atoms, 80 k-points): from 8 s to 9 s (both of those: bands at 320 k-points) on 16 vCPUs (Intel Xeon), summing to 26 s.", "BoltzTraP2, band interpolation and Boltzmann transport (14 atoms, 4 bands, 313 irreducible k-points): 12 s on 4 vCPUs (AMD EPYC).", "Together these used 9.5 vCPU-minutes."]}}